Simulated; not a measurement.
{"material": "amorphous SiO₂/largely crystalline HfO₂ with an oxide layer of 75% Pm and 25% Mg", "family": "dipole layers between amorphous silica and largely crystalline hafnia", "design": {"dopant": "Pm", "codopant": "Mg", "share": 25}, "added_cations_1e14_per_cm2": {"Mg": 1.81, "Pm": 5.44}, "method": "Learned potentials made this structure. NEP89 quenched the two films, and PET-MAD relaxed them, and then, with every mass set to 25 u, melted the middle of the stack at 5000 K, held it at 3200 K for 4.5 ps, cooled it to 1400 K in 9 ps and then to 100 K, and relaxed it. r²SCAN in our DFT code at 500 eV (PAW, Γ point, dipole correction) then relaxed it for up to 12 steps, towards 0.12 eV/Å. Atoms tagged 0 stayed where the potentials put them, and those tagged 2 moved as one body. The undoped stacks' and crystalline oxides' values were calculated beforehand in our DFT code, with the same PAW files. A threshold shift is the vacuum step of a blank, which is the same stack with a layer of HfO₂, less this stack's. The learned potential is poor for open 4f shells, so it melted La in place of Pm, and only the DFT relaxation tells the two apart. There Pm is trivalent, with its 4f electrons held in the core, so their levels are left out of the gap.", "check_against_measurements": "This method missed its check: for six elements, differences between mean shifts were 0.32 V off, where 0.25 was allowed and predicting no change gives 0.44. That supports a large change's direction, and not its size. The other quantities are unchecked. No measured shift was compared for Pm.", "limits": "There is no silicon channel, gate metal or fixed charge, and the layer was put at the interface by hand. The potentials have no explicit long-range electrostatics. PET-MAD's energies favour large dipoles more than r²SCAN's do, so it probably exaggerates differences between layers. The slab's free faces can set its gap. The melt's height is fixed by an assumed volume for each oxide, which the added thickness mostly repeats.", "note": "This is one small glass. Its step scatters from glass to glass by 0.6 to 1.2 V, depending on the layer, so only the mean of many is a prediction. A state's shares are as our DFT code divides it among the atoms, and another division would give other shares.", "caution": "Some of these results are doubtful; see the notes after them.", "zero_of_the_shifts": "The blank only adds HfO₂ to HfO₂, which should shift nothing, yet its vacuum step lies 0.26 ± 0.05 V from that of the stack with no layer, for an unknown cause. So the zero of these shifts is unsure by about that much, and those from the blank were mostly more negative than the measured ones.", "threshold_shift_of_all_cells_V": {"mean": -0.619, "standard_error": 0.078, "cells": 128, "mean_from_the_stack_with_no_layer": -0.355}, "r2SCAN": {"vacuum_step_hafnia_less_silica_eV": -0.774, "slab_gap_eV": 4.3, "highest_filled_state_shares": {"O": 0.95, "Si": 0.01, "Hf": 0.03, "Mg": 0.0, "Pm": 0.01}, "lowest_empty_state_shares": {"O": 0.41, "Si": 0.0, "Hf": 0.58, "Mg": 0.0, "Pm": 0.01}, "threshold_shift_V": -0.775, "largest_force_left_eV_per_angstrom": 0.213, "dopants": {"Mg": {"effective_coordination_number": 3.81, "oxygen_bond_angstrom": 1.975, "share_of_its_oxygens_on_Si": 0.57, "share_of_its_oxygens_on_Hf": 0.29}, "Pm": {"effective_coordination_number": 5.69, "oxygen_bond_angstrom": 2.395, "share_of_its_oxygens_on_Si": 0.33, "share_of_its_oxygens_on_Hf": 0.67}}, "Si_O_Si_bridges": 43, "oxygens_on_one_Si": 10, "O_O_bonds": 0}, "structure_from_the_learned_potentials": {"cell_angstrom": [10.5, 10.5, 29.0], "elements": "O O Si O O O O O O O Si O O O Si Si O O Si Si O O Si Si O O Si O Si Si O Si Si Si Si Si O Si Si O Si O Si O O O O O Si O O O O O O Si O O O O O O O Si O O Si O O O O O Hf O O Hf O O O O O Hf Hf Hf O Hf O O O O Hf O O O Hf O O Hf Hf O O O O O O O Hf O O O Hf Hf Hf O O O O O O O O Hf O O O Hf Hf Hf O Hf O Hf O O Hf O O O O Hf Hf Hf O O Mg O O O O Pm O Pm Pm O Pm O Mg O O Pm O O Pm", "tags": "0101110100101101000010010111110001110000000001010000111101111101111110002112122122111122222122111122112112122111211221212211211212222112112212211111111111111111111", "positions_angstrom": [[8.918, 8.432, 8.378], [4.452, 9.169, 12.384], [9.775, 1.052, 7.145], [7.94, 10.124, 10.178], [9.736, 8.082, 10.714], [5.682, 0.505, 11.09], [4.837, 8.443, 7.976], [10.375, 3.896, 13.864], [6.283, 1.078, 8.592], [0.777, 1.049, 6.557], [9.899, 7.986, 13.608], [5.702, 6.305, 5.548], [1.052, 9.866, 10.268], [4.972, 6.654, 10.011], [7.134, 6.383, 6.42], [3.045, 1.557, 13.149], [3.78, 4.45, 5.293], [2.109, 9.531, 5.432], [1.842, 8.138, 6.274], [5.511, 2.351, 7.947], [10.37, 8.004, 15.166], [2.535, 3.349, 7.247], [4.111, 5.93, 5.944], [7.998, 3.844, 10.427], [6.579, 3.515, 7.724], [1.794, 1.062, 14.058], [0.578, 0.961, 9.981], [2.847, 5.113, 14.688], [0.777, 8.437, 11.007], [8.454, 8.601, 9.894], [4.159, 5.885, 7.568], [8.142, 3.76, 7.446], [2.794, 3.078, 8.816], [3.471, 4.533, 13.312], [2.096, 5.615, 10.868], [10.053, 4.884, 12.645], [8.94, 2.442, 6.845], [2.239, 0.499, 6.13], [9.228, 8.556, 6.788], [8.087, 7.658, 6.018], [5.133, 6.892, 8.411], [8.111, 5.044, 6.421], [3.501, 2.99, 5.982], [4.367, 2.756, 9.015], [4.866, 2.257, 6.472], [10.449, 1.486, 11.35], [2.849, 6.98, 5.625], [6.793, 4.909, 10.601], [3.508, 9.333, 8.306], [3.264, 0.193, 7.412], [6.653, 6.576, 7.962], [2.259, 8.384, 7.843], [7.315, 7.583, 10.355], [1.807, 7.215, 10.526], [0.769, 5.146, 11.64], [4.231, 10.28, 11.25], [0.204, 7.961, 6.33], [2.48, 4.515, 9.718], [7.526, 2.289, 10.566], [9.444, 6.354, 13.19], [8.584, 8.904, 13.426], [3.256, 5.681, 12.097], [8.663, 4.085, 8.957], [6.896, 0.864, 10.092], [3.704, 9.701, 9.842], [8.925, 4.13, 11.732], [6.342, 6.431, 10.908], [1.808, 1.917, 9.396], [5.027, 4.265, 13.473], [9.102, 10.183, 6.536], [2.8, 1.732, 5.2], [9.939, 0.973, 8.765], [10.345, 7.981, 23.374], [3.34, 10.045, 18.161], [6.462, 5.328, 17.724], [6.844, 2.733, 23.376], [2.934, 5.003, 17.897], [1.597, 4.026, 23.748], [3.344, 1.258, 21.986], [4.994, 5.19, 20.116], [10.343, 9.232, 21.79], [3.344, 2.732, 23.374], [5.314, 1.553, 17.339], [0.053, 9.319, 19.617], [7.66, 7.92, 18.53], [6.71, 6.189, 19.413], [8.595, 1.587, 23.8], [3.344, 6.509, 21.988], [6.846, 6.508, 21.988], [8.593, 9.276, 23.748], [8.595, 5.396, 22.275], [9.061, 2.854, 18.56], [10.345, 6.51, 21.984], [1.593, 1.585, 23.798], [2.073, 1.178, 18.589], [4.746, 3.096, 16.101], [1.428, 2.891, 19.406], [10.208, 4.095, 19.572], [3.345, 7.982, 23.375], [5.094, 1.586, 23.8], [9.81, 2.137, 15.911], [0.016, 5.137, 17.835], [10.344, 1.259, 21.987], [4.533, 1.424, 13.775], [3.944, 2.292, 18.806], [5.095, 6.836, 23.8], [6.022, 2.802, 14.536], [6.844, 9.231, 21.791], [10.344, 3.983, 21.794], [0.074, 0.314, 18.218], [6.82, 9.504, 19.593], [8.907, 8.126, 16.654], [6.846, 7.981, 23.375], [5.085, 0.072, 16.062], [1.776, 7.949, 19.759], [5.09, 4.026, 23.749], [8.591, 4.028, 23.75], [7.312, 1.353, 13.8], [6.845, 1.259, 21.988], [2.801, 7.494, 17.135], [8.597, 6.835, 23.8], [5.094, 0.145, 22.275], [10.377, 7.938, 18.088], [1.565, 5.304, 20.104], [3.344, 3.982, 21.79], [3.306, 4.055, 19.614], [8.775, 1.178, 17.355], [1.593, 0.146, 22.273], [7.096, 2.286, 16.499], [5.094, 5.396, 22.276], [5.094, 9.276, 23.748], [8.593, 0.147, 22.275], [6.844, 3.981, 21.792], [5.043, 10.341, 20.217], [3.609, 8.898, 19.748], [1.592, 9.276, 23.746], [2.26, 1.363, 16.663], [8.544, 5.374, 20.069], [3.344, 9.23, 21.791], [10.344, 2.732, 23.376], [1.493, 6.539, 18.321], [1.594, 5.396, 22.276], [1.593, 6.836, 23.8], [7.387, 4.287, 14.551], [4.322, 7.346, 12.945], [8.699, 10.091, 20.132], [3.102, 0.854, 11.694], [6.878, 0.575, 18.348], [7.841, 6.788, 15.691], [4.458, 5.943, 16.304], [2.662, 3.166, 12.976], [9.61, 1.519, 13.439], [2.973, 9.524, 15.855], [5.325, 7.849, 19.521], [8.369, 4.426, 16.584], [1.68, 10.444, 20.203], [7.47, 6.11, 13.857], [8.351, 9.95, 16.282], [0.725, 8.41, 12.669], [1.556, 3.141, 15.553], [4.533, 7.855, 14.842], [6.14, 6.69, 12.488], [6.347, 9.804, 14.135]]}, "structure_after_r2SCAN": {"cell_angstrom": [10.5, 10.5, 29.0], "elements": "O O Si O O O O O O O Si O O O Si Si O O Si Si O O Si Si O O Si O Si Si O Si Si Si Si Si O Si Si O Si O Si O O O O O Si O O O O O O Si O O O O O O O Si O O Si O O O O O Hf O O Hf O O O O O Hf Hf Hf O Hf O O O O Hf O O O Hf O O Hf Hf O O O O O O O Hf O O O Hf Hf Hf O O O O O O O O Hf O O O Hf Hf Hf O Hf O Hf O O Hf O O O O Hf Hf Hf O O Mg O O O O Pm O Pm Pm O Pm O Mg O O Pm O O Pm", "tags": "0101110100101101000010010111110001110000000001010000111101111101111110002112122122111122222122111122112112122111211221212211211212222112112212211111111111111111111", "positions_angstrom": [[8.918, 8.432, 8.378], [4.526, 9.123, 12.41], [9.775, 1.052, 7.145], [7.907, 10.142, 10.186], [9.743, 8.076, 10.667], [5.576, 0.544, 11.043], [4.837, 8.443, 7.976], [10.338, 3.99, 13.91], [6.283, 1.078, 8.592], [0.777, 1.049, 6.557], [9.904, 7.858, 13.393], [5.702, 6.305, 5.548], [1.05, 9.83, 10.146], [5.009, 6.595, 10.002], [7.134, 6.383, 6.42], [2.836, 1.734, 12.824], [3.78, 4.45, 5.293], [2.109, 9.531, 5.432], [1.842, 8.138, 6.274], [5.511, 2.351, 7.947], [10.356, 7.748, 14.95], [2.535, 3.349, 7.247], [4.111, 5.93, 5.944], [8.049, 3.803, 10.426], [6.579, 3.515, 7.724], [1.48, 1.671, 13.672], [0.585, 0.938, 9.964], [2.647, 4.631, 14.47], [0.801, 8.409, 10.9], [8.46, 8.638, 9.888], [4.159, 5.885, 7.568], [8.142, 3.76, 7.446], [2.794, 3.078, 8.816], [3.485, 4.431, 13.1], [2.136, 5.612, 10.796], [10.124, 4.867, 12.59], [8.94, 2.442, 6.845], [2.239, 0.499, 6.13], [9.228, 8.556, 6.788], [8.087, 7.658, 6.018], [5.133, 6.892, 8.411], [8.111, 5.044, 6.421], [3.501, 2.99, 5.982], [4.367, 2.756, 9.015], [4.866, 2.257, 6.472], [10.41, 1.425, 11.302], [2.849, 6.98, 5.625], [6.928, 4.935, 10.71], [3.508, 9.333, 8.306], [3.264, 0.193, 7.412], [6.653, 6.576, 7.962], [2.259, 8.384, 7.843], [7.294, 7.636, 10.299], [1.809, 7.183, 10.398], [0.849, 5.116, 11.613], [4.195, 10.214, 11.272], [0.204, 7.961, 6.33], [2.487, 4.54, 9.626], [7.483, 2.289, 10.589], [9.379, 6.291, 12.916], [8.618, 8.782, 13.204], [3.298, 5.728, 12.024], [8.663, 4.085, 8.957], [6.842, 0.862, 10.107], [3.714, 9.587, 9.861], [9.081, 3.957, 11.677], [6.398, 6.456, 10.876], [1.813, 1.912, 9.387], [5.037, 4.382, 13.612], [9.102, 10.183, 6.536], [2.8, 1.732, 5.2], [9.939, 0.973, 8.765], [10.19, 7.399, 22.884], [3.276, 9.603, 17.724], [6.377, 4.869, 17.245], [6.69, 2.152, 22.886], [2.703, 4.41, 17.38], [1.443, 3.445, 23.258], [3.19, 0.676, 21.496], [4.834, 4.631, 19.598], [10.188, 8.651, 21.3], [3.19, 2.15, 22.884], [5.183, 1.11, 17.01], [-0.107, 8.776, 19.18], [7.557, 7.409, 18.122], [6.575, 5.671, 18.963], [8.44, 1.006, 23.31], [3.19, 5.927, 21.498], [6.691, 5.926, 21.498], [8.438, 8.695, 23.258], [8.44, 4.814, 21.785], [8.858, 2.322, 18.199], [10.191, 5.929, 21.494], [1.439, 1.004, 23.308], [1.895, 0.629, 18.083], [4.719, 2.811, 15.962], [1.247, 2.367, 18.831], [10.05, 3.547, 19.118], [3.19, 7.4, 22.885], [4.94, 1.004, 23.31], [9.631, 1.852, 15.607], [-0.104, 4.538, 17.328], [10.19, 0.678, 21.498], [4.256, 1.575, 13.574], [3.768, 1.744, 18.434], [4.941, 6.254, 23.31], [5.908, 2.473, 14.31], [6.689, 8.65, 21.302], [10.189, 3.401, 21.304], [-0.116, -0.253, 17.73], [6.661, 8.985, 19.146], [8.785, 7.656, 16.314], [6.691, 7.399, 22.885], [5.004, -0.271, 15.612], [1.578, 7.392, 19.42], [4.936, 3.445, 23.259], [8.437, 3.446, 23.26], [7.159, 1.026, 13.515], [6.69, 0.677, 21.498], [2.89, 7.055, 17.135], [8.442, 6.254, 23.31], [4.94, -0.436, 21.785], [10.252, 7.347, 17.708], [1.419, 4.754, 19.633], [3.19, 3.4, 21.3], [3.153, 3.507, 19.137], [8.612, 0.707, 16.955], [1.439, -0.436, 21.783], [6.977, 1.859, 16.142], [4.94, 4.814, 21.786], [4.939, 8.694, 23.258], [8.439, -0.435, 21.785], [6.69, 3.399, 21.302], [4.87, 9.754, 19.734], [3.444, 8.286, 19.208], [1.438, 8.695, 23.256], [2.1, 0.864, 16.186], [8.412, 4.847, 19.588], [3.19, 8.649, 21.301], [10.19, 2.15, 22.886], [1.356, 6.023, 17.952], [1.439, 4.815, 21.786], [1.439, 6.254, 23.31], [7.545, 3.706, 14.089], [4.343, 7.253, 12.809], [8.544, 9.577, 19.668], [2.913, 0.62, 11.652], [6.736, 0.125, 17.967], [7.886, 6.228, 15.376], [4.347, 5.36, 16.003], [2.957, 3.236, 12.151], [9.357, 1.877, 13.224], [3.071, 8.985, 15.58], [5.214, 7.3, 19.064], [8.296, 3.931, 16.23], [1.518, 9.889, 19.704], [7.355, 5.606, 13.595], [8.068, 9.446, 15.916], [0.79, 8.313, 12.558], [1.358, 2.962, 15.582], [4.364, 7.351, 14.726], [6.197, 6.724, 12.447], [6.572, 9.47, 13.942]]}, "notes_on_the_results": {"known_limit": "Where our DFT code holds a lanthanide's 4f shell in the core, it uses pslibrary's PAW files with an added f projector. That projector was set by agreement with VASP, so a repeat in VASP isn't wholly independent. "}, "run_times": ["melt and quench of 2 cells with the learned potential PET-MAD, 64 runs (163 atoms): 2,687 to 6,973 s each on 4 vCPUs (AMD EPYC, Intel Xeon).", "r²SCAN relaxation in our DFT code, 128 runs (163 atoms): 160 to 1,145 s each on 16 vCPUs (AMD EPYC, Intel Xeon).", "HSE06 single point in our DFT code, 4 runs (163 atoms): 549 to 961 s each on 16 vCPUs (AMD EPYC, Intel Xeon)."]}